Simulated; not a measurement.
{"title": "Selective deposition: a molecule's loss from a full layer of SiMe₃(NMe₂) [(dimethylamino)trimethylsilane] on bare Cu(110), by heat", "notation": "A star marks what is bound to the surface. Where an atom or a bond is called the face's, it may be the layer's.", "scope": "Only a few sorts of loss were searched, and “the by-product” is whatever leaves the layer. The molecule's going back as it came isn't among them. What a scission leaves on the metal wasn't followed further.", "series": [{"series": "Selective deposition: a molecule's loss from a layer of SiMe₃(NMe₂) [(dimethylamino)trimethylsilane] on each surface, by heat", "what_changes": "the surface"}, {"series": "Selective deposition: a molecule's loss from a layer of each inhibitor on bare Cu(110), by heat", "what_changes": "the inhibitor"}], "method": {"slab": "The slab was cut from the bulk crystal, with 6 atomic layers. The lowest 2 are held at the bulk's places. It carries a layer of SiC₅H₁₄N from SiMe₃(NMe₂), held by C–Cu and N–Cu bonds (SiMe₃(NMe₂) → SiC₅H₁₄N* + ½ H₂), with 2 in the cell, or 1.9 per nm². Learned potentials proposed that packing, and it's full by our own criterion. For each sort of loss up to three molecules were tried, from the half that the potential finds better held (or the nearest pairs, for a disulfide), and the easiest is given. A weaker one may go sooner, and the last ones later. For this record DFT relaxed all but the 24 held atoms of the slab's 114 (Cu₇₂Si₂C₁₀H₂₈N₂), in a periodic cell of 10.07 by 10.68 Å at 90° (1.08 nm²) that is 27.5 Å high.", "dft": "Plane-wave PAW DFT, with a cutoff of 510 eV (around which the plane waves fade out), a 2×2 mesh of k-points shifted from Γ by 0.5 and 0.5 of a step, Gaussian smearing of 0.2 eV and a dipole correction. Structures were converged on r²SCAN+rVV10's own forces, to 0.03 eV/Å unless a doubt says otherwise, by our optimiser, in which a learned potential only chooses the next point. Each energy is then a single point with a search for lower electronic states, magnetic ones included. The values in optB88-vdW, rev-vdW-DF2 and RPBE are such single points on r²SCAN+rVV10's structures, and not those methods' own minima or saddles. RPBE has no dispersion term, so can put a state that dispersion binds, as it does a large adsorbed molecule, far too high.", "search_for_reactions": "The sorts of reaction were chosen by rule, from the molecule's groups and the face's sites. Each was searched with the potential PET-MAD (PET-MAD-S 1.6, learned from r²SCAN without spin), with D3(BJ) added, from many conformers at a few sites of each kind, by climbing from half-made bonds and by driving them. DFT followed the likeliest paths of the likeliest sorts, going by their tops and by how firmly their products are held. A product is its own path's, and a lower one may lie at another site. A saddle has a negative curvature in DFT, and was followed down on both sides. No barrier was searched for between the layer and a path's own start. A lower path, or another reaction altogether, may exist.", "warnings": "The optimiser's points go through the program's interface for dynamics, which can warn of a trajectory's energy whenever the search jumps to an unrelated structure. A real change of electronic state at a given structure shows against its single point, and is then listed as a doubt.", "states": "All of these are r²SCAN+rVV10's, unless a key names another method. An atom's number is its place in the cell, and a bonded neighbour is any atom within about 1.3 times the sum of the covalent radii, which at a saddle can be a mere contact. Energies count from the surface before the step, with any arriving gas far away. An imaginary wavenumber is from DFT's curvature along a direction that the optimiser's model gave, so its size is a lower limit. The dipole is the whole cell's, and is positive where its positive end is on top. Lists of vibrations hold the other atoms still, and so can give a smaller imaginary one. Positions are those of the molecule and the atoms that hold it, with the vacuum along +z."}, "known_errors": ["This method's transition states missed our check against measurements: r²SCAN+rVV10 put 18 of 19, mostly of small molecules on silicon and metals, lower against the gas than experiments do, and was off by 0.38 eV on average (76% of their mean size, or 3.7 decades in a rate at 250 °C), and rev-vdW-DF2 by 0.30 eV (59%). A second check judged r²SCAN+rVV10's mean errors by pass marks that we fixed beforehand. Its measurements are mostly of small molecules, and its desorptions mostly of weakly bound ones, near 200 K. The 55 free-energy barriers to desorption from metals were 22% off, mostly too high, which passes, but is no better than guessing one value for all (rev-vdW-DF2 was 30% off, mostly too low, and misses). Without Au and Ag r²SCAN+rVV10's error is 32%, which would miss. The 31 on bare oxides and graphite were 18% off, which passes (rev-vdW-DF2 was 29% off, and misses). The 20 prefactors of desorption were 1.5 decades off, mostly too high, which only just passes, but is no better than guessing one value for all. The 16 free-energy barriers to a first reaction on metals were 26% off, mostly too low, which misses (rev-vdW-DF2 was 26% off, mostly too low, and misses). The 14 free-energy barriers to a layer's decomposition on metals were 51% off, mostly too high, which misses, and is no better than guessing one value for all (rev-vdW-DF2 was 50% off, and misses). The worst was four times too high, in a perfect layer that left its fragments no free site, and 3 more layers gave no value. The 10 chances that a precursor reacts at a collision were 4.2 decades off, too high in 8, which misses, and is no better than guessing one value for all (rev-vdW-DF2 was 4.0 decades off, too high in 8, and misses). About half of those references are our estimates from the dose that saturates a face, whereas the calculation is for its best site. The 12 chances that H₂ or CH₄ reacts at a collision with a metal were 1.6 decades off, too high in 12, which passes (rev-vdW-DF2 was 1.0 decades off, too high in 10, and passes). The 43 full layers' densities were 27% off, which misses. On metals the outcome was right for 42 of 43 molecules that react on heating, and 18 of 27 that leave whole, which misses. Another 5 of its slowest cases hadn't ended. No rate was checked for a precursor of Mo, Ru or Hf, on a native oxide, or for any precursor on a layer.", "Outside the rates, energies are electronic ones, extrapolated to no smearing, with no zero-point, thermal or entropy terms and no spin–orbit coupling. They hold for this slab and coverage, and the slab's size wasn't varied for this case.", "The layer is one small, perfect patch, and its neighbours' rearranging adds noise to every energy. A molecule beside a gap, a step or an earlier loss may go much sooner. One that has made further bonds to the face or to its neighbours, which this layer leaves out, may go much later.", "These are calculated steps on ideal slabs, and no forecast of whether or where a film grows, even where the methods agree. A rule that we built on such steps called 22 of 50 published cases of selective deposition rightly (44%), where always saying “no selectivity” gets 25."], "doubts": ["Only the scission of one of each molecule's Si–C bonds was searched. Its other bonds may part far sooner.", "Some of these results are doubtful; see the notes after them."], "reactions": [{"sort": "Si–C scission", "equation": "C₅H₁₄NSi* → CH₂* + C₄H₁₂NSi*", "reacting_bonds": {"where_the_path's_search_began": "with the Si brought to a Cu atom bonded to one C and seven Cu, for the first molecule that was tried", "bonds_to_break": ["Si73–C74"], "pairs_that_the_search_drew_together": ["Si73–Cu64"], "bonds_free_to_break_or_stay": ["N86–Cu63"]}, "outcome": "One saddle was found on the path.", "doubts": ["Some of these results are doubtful; see the notes after them."], "values": [{"quantity": "energy of the highest saddle, from the surface before it", "eV": {"r²SCAN+rVV10": 1.41, "optB88-vdW": 1.42, "rev-vdW-DF2": 1.36, "RPBE": 1.51}, "agreement": "The slab's 3 methods with dispersion agree on the sign, and span 0.06 eV, or 4% of r²SCAN+rVV10's value. RPBE, without dispersion, has the same sign as r²SCAN+rVV10."}, {"quantity": "reaction energy with all the products on the surface, from the surface before it", "eV": {"r²SCAN+rVV10": 1.19, "optB88-vdW": 1.27, "rev-vdW-DF2": 1.17, "RPBE": 1.33}, "agreement": "The slab's 3 methods with dispersion agree on the sign, and span 0.10 eV, or 8% of r²SCAN+rVV10's value. RPBE, without dispersion, has the same sign as r²SCAN+rVV10."}], "states": [{"state": "the path's start", "is": "a minimum", "energy_eV": 0.0, "lengths_Å": {"Si73–C74": 1.85, "Si73–Cu64": 3.97, "N86–Cu63": 2.11}}, {"state": "the saddle", "is": "a saddle", "energy_eV": 1.41, "lengths_Å": {"Si73–C74": 3.37, "Si73–Cu64": 4.46, "N86–Cu63": 2.07}, "imaginary_wavenumber_per_cm": 98, "bonded_neighbours_Å": {"Cu63": "N86 2.07, Cu49 2.48, Cu40 2.50, Cu52 2.51, Cu51 2.54, Cu54 2.55, Cu72 2.56, Cu66 2.56", "Cu64": "C74 1.93, Cu53 2.42, Cu55 2.43, Cu44 2.45, Cu56 2.45, Cu67 2.48, Cu52 2.51, Cu61 2.72", "Si73": "N86 1.86, C81 1.89, C77 1.90, Cu61 2.39, Cu70 2.68", "C74": "H75 1.09, H76 1.10, Cu64 1.93, Cu61 1.93, Cu53 2.35", "N86": "C85 1.48, C87 1.48, Si73 1.86, Cu63 2.07"}, "bader_charges_e": {"Cu63": 0.19, "Cu64": 0.16, "Si73": 2.12, "C74": -0.56, "N86": -1.39}, "work_function_eV": 3.36, "dipole_e_Å": 0.61, "other_bonds_since_the_reactants": "Cu53–C74, Cu61–Si73 and Cu70–Si73 formed"}, {"state": "the path's end", "is": "a minimum", "energy_eV": 1.19, "lengths_Å": {"Si73–C74": 3.75, "Si73–Cu64": 4.23, "N86–Cu63": 2.07}, "bonded_neighbours_Å": {"Cu63": "N86 2.07, Cu49 2.48, Cu40 2.49, Cu52 2.51, Cu51 2.52, Cu54 2.54, Cu66 2.54, Cu72 2.56", "Cu64": "C74 2.24, Cu53 2.43, Cu44 2.48, Cu52 2.48, Cu55 2.49, Cu61 2.51, Cu56 2.53, Cu67 2.57", "Si73": "N86 1.86, C81 1.90, C77 1.90, Cu61 2.41, Cu70 2.66", "C74": "H76 1.10, H75 1.10, Cu53 2.01, Cu61 2.10, Cu64 2.24, Cu62 2.27", "N86": "C87 1.47, C85 1.47, Si73 1.86, Cu63 2.07"}, "bader_charges_e": {"Cu63": 0.18, "Cu64": 0.14, "Si73": 2.08, "C74": -0.67, "N86": -1.4}, "work_function_eV": 3.29, "dipole_e_Å": 0.66, "other_bonds_since_the_reactants": "Cu53–C74, Cu61–Si73, Cu62–C74 and Cu70–Si73 formed"}], "vibrations_at_its_top": {"method": "r²SCAN+rVV10, harmonic, with imaginary wavenumbers written as negative", "moving_atoms": "CH2Cu", "zero_point_energy_less_the_reactants_eV": -0.07, "wavenumbers_per_cm": [3054, 2959, 1320, 666, 501, 456, 384, 318, 190, 165, 136, -75]}, "positions_Å": {"the saddle": "Cu53 8.81 12.43 11.16; Cu61 7.42 10.53 12.38; Cu63 7.54 7.21 12.30; Cu64 10.13 10.68 12.18; Cu70 5.04 10.63 12.22; Si73 6.36 9.36 14.18; C74 8.80 11.51 13.32; H75 8.51 12.50 13.65; H76 9.30 11.04 14.18; C77 4.63 8.72 14.66; C81 6.73 10.39 15.73; C85 8.78 8.15 14.77; N86 7.42 7.84 14.27; C87 6.89 6.74 15.09", "the path's end": "Cu53 8.80 12.46 11.02; Cu61 7.49 10.62 12.32; Cu62 7.60 3.47 12.24; Cu63 7.56 7.18 12.31; Cu64 10.00 10.72 12.22; Cu70 5.06 10.64 12.23; Si73 6.45 9.40 14.12; C74 8.59 12.27 13.01; H75 7.71 12.33 13.67; H76 9.44 12.37 13.68; C77 4.75 8.78 14.70; C81 6.93 10.47 15.61; C85 8.88 8.23 14.72; N86 7.52 7.89 14.25; C87 7.02 6.81 15.12"}, "notes_on_the_results": {"doubts": ["At the saddle none of the step's own bonds is clearly forming or breaking: each is either well beyond a bond's length or little changed by the unstable mode, in which H76 moves most. So it's either a very loose saddle or that of another motion on the way, such as a group's turning. Values that rest on it are this path's, and a better path may lie lower."]}}], "rates": {"about": "Rates are by transition-state theory, from each named method's energies on r²SCAN+rVV10's structures, with a value for each temperature. The spread is the range of the methods' logarithms. rev-vdW-DF2 and optB88-vdW are close kin, so their agreement shows little. Gases are ideal, with their translation, rigid rotation, symmetry number and spin. Calculated vibrations are r²SCAN+rVV10's harmonic ones, of the whole molecule and of the surface's light atoms that it engages. A small imaginary one counts as real, and any under 50 cm⁻¹ is raised to that. Estimated vibrations come from a rule of ours, which turns a gas's rigid motions into soft vibrations and is fitted to calculated ones, so their prefactors are only typical ones. On 919 calculated states, most of them outside that fit, it misses the free energy's thermal part by 12% on average (about 13-fold in a rate at 280 °C), and by far more with bulky ligands, so it's shifted to match a like calculated state where there is one. “At once” marks a constant over kT/h, about 10¹³ s⁻¹, where this theory fails and no spread is given. A reaction's rate is how fast an unreacted site is converted for good, if that were its only reaction. A product can fall back until its by-product leaves, or until a further step uses it up, which is assumed to take a second. Only the time that a site spends unreacted is counted, so a rate can exceed that step's. Tunnelling, other conformers and a weakly bound molecule's free gliding are left out, so the spread isn't the whole error. These are single steps on an ideal face, and not rates of growth.", "celsius": [150, 250, 350, 450], "reactions": [{"equation": "C₅H₁₄NSi* → CH₂* + C₄H₁₂NSi*", "note": "By r²SCAN+rVV10 at 150 °C its product mostly falls back, so its rate rests on the assumed further step, and would be higher if that is quicker, as when its parts move apart on the metal or one of them desorbs.", "vibrations": "calculated and estimated", "over_its_transition_state": {"log10_prefactor_per_second_at_250_C": 13.6, "arrhenius_activation_energy_eV_at_250_C": {"r²SCAN+rVV10": 1.38, "rev-vdW-DF2": 1.33, "optB88-vdW": 1.39}, "log10_rate_constant_per_second": {"r²SCAN+rVV10": [-2.9, 0.2, 2.4, 3.9], "rev-vdW-DF2": [-2.3, 0.7, 2.8, 4.3], "optB88-vdW": [-3.0, 0.2, 2.3, 3.9], "spread": [0.7, 0.5, 0.5, 0.4]}}, "log10_reverse_rate_constant_per_second": {"r²SCAN+rVV10": [10.3, 10.9, 11.3, 11.6], "rev-vdW-DF2": [10.7, 11.3, 11.6, 11.9], "optB88-vdW": [11.2, 11.6, 11.9, 12.2], "spread": [0.9, 0.7, 0.6, 0.6]}, "log10_rate_of_first_reaching_its_product_per_site_per_second": {"r²SCAN+rVV10": [-2.9, 0.2, 2.4, 3.9], "rev-vdW-DF2": [-2.3, 0.7, 2.8, 4.3], "optB88-vdW": [-3.0, 0.2, 2.3, 3.9], "spread": [0.7, 0.5, 0.5, 0.4]}, "log10_rate_per_site_per_second": {"r²SCAN+rVV10": [-13.2, -10.7, -8.9, -7.7], "rev-vdW-DF2": [-13.0, -10.5, -8.8, -7.6], "optB88-vdW": [-14.2, -11.5, -9.6, -8.3], "spread": [1.2, 1.0, 0.8, 0.7]}}]}, "notes_on_the_results": {"doubts": ["In C₅H₁₄NSi* → CH₂* + C₄H₁₂NSi* nothing was followed to the gas. Its products lie where the path ended, which may be far above their lowest places. So the molecule may decompose nearly as fast as it crosses that top."]}, "run_times": ["r²SCAN+rVV10 relaxation, with the learned potential PET-MAD choosing the steps (114 atoms): 283 s on 16 vCPUs (Intel Xeon).", "r²SCAN+rVV10 single point, with a search for lower electronic states, 4 runs (114 atoms): 699 to 1,687 s each on 16 vCPUs (Intel Xeon).", "search for the step's paths with the learned potential PET-MAD and D3(BJ) (114 atoms): 3,957 s on 32 vCPUs (AMD EPYC).", "r²SCAN+rVV10 search for saddles and their ends in the DFT code, with the learned potential PET-MAD choosing the steps (114 atoms): 1,310 s on 16 vCPUs (AMD EPYC).", "rev-vdW-DF2 single point, with a search for lower electronic states (114 atoms): 324 s on 16 vCPUs (AMD EPYC).", "optB88-vdW single point, with a search for lower electronic states (114 atoms): 257 s on 16 vCPUs (AMD EPYC).", "RPBE single point, with a search for lower electronic states (114 atoms): 313 s on 16 vCPUs (AMD EPYC).", "rev-vdW-DF2 single points on 2 structures in the DFT code, with a search for lower electronic states (114 atoms): 1,812 s on 16 vCPUs (Intel Xeon).", "optB88-vdW single points on 2 structures in the DFT code, with a search for lower electronic states (114 atoms): 1,872 s on 16 vCPUs (Intel Xeon).", "RPBE single points on 2 structures in the DFT code, with a search for lower electronic states (114 atoms): 693 s on 16 vCPUs (AMD EPYC).", "r²SCAN+rVV10 force constants by finite differences in the DFT code, 2 runs (114 atoms): 867 to 1,226 s each on 16 vCPUs (Intel Xeon)."]}